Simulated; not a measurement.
{"formula": "SrAu2Sb2", "space_group": "P2_1/m", "property": "Bader charges", "method": {"name": "r²SCAN+rVV10, with Bader's analysis of the density", "program": "our DFT code", "known_error": "In our tests on over 100 crystals, our DFT code's and VASP's mean charges of an element differed by 0.01 e in the median, and by about 0.3 e at most, in perchlorates, where our DFT code's match a calculation with all the electrons."}, "notes": ["Sites are numbered by element in the order of the structure's list, and are given only where an element's atoms differ by 0.05 e or more.", "A Bader charge is not an oxidation state: in a salt it's usually smaller, and in an alloy it also counts how the atoms share the space.", "Our own script averages the atoms' charges, and gives any maximum of the density on a bond between two like atoms of a non-metal or metalloid to those atoms.", "Electrons between the atoms, as in an electride, count as an atom's unless the density has a maximum there.", "The values leave out spin–orbit coupling."], "structure": {"cell": {"a": 4.868, "b": 4.617, "c": 11.288, "beta": 91.14}, "sites": [["Sr", "2e", 0.2184, 0.25, 0.2408], ["Au", "2e", 0.2389, 0.25, 0.6419], ["Au", "2e", 0.8226, 0.25, 0.003], ["Sb", "2e", 0.3219, 0.25, 0.8749], ["Sb", "2e", 0.7444, 0.25, 0.5037]], "relaxed_in": "r²SCAN+rVV10", "starting_structure": "a calculated one, made by putting other elements into a structure from the Materials Project or the Crystallography Open Database and relaxing it with the learned potential PET-OMat"}, "values": {"mean_charges_e": {"Sr": 1.47, "Au": -0.77, "Sb": 0.03}, "charges_of_unlike_sites_e": {"Au1": -0.89, "Au2": -0.65}, "mean_basin_volumes_Å3": {"Sr": 20.3, "Au": 26.2, "Sb": 27.1}}, "ground_state": {"method": "r²SCAN+rVV10", "program": "our DFT code", "energy_above_hull_meV_per_atom": 43, "magnetic_order": "none"}, "run_times": {"this_property": ["Our DFT code, r²SCAN+rVV10 single point with Bader charges (10 atoms, 360 k-points): 19 s on 16 vCPUs (AMD EPYC)."]}}